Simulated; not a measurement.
{"formula": "BaRuGa3", "space_group": "Cm", "property": "electric field gradients and quadrupole couplings", "method": {"name": "r²SCAN", "program": "dft", "known_error": "In our tests on 74 crystals, 83 quadrupole couplings of various elements lay typically 10% from the measured ones, and within 25% four times in five, though small ones can be far off."}, "notes": ["The gradients are for atoms at rest. Vzz is the tensor's principal value of largest size. A coupling is the size of eQVzz/h, for the isotope's tabulated quadrupole moment Q (Stone, IAEA, INDC(NDS)-0833, 2021). A site's number counts its element's sites in the structure's order."], "values": {"sites": {"Ba1": {"Vzz_1e21_V_per_m2": 7.19, "asymmetry": 0.18, "isotope": "137Ba", "quadrupole_coupling_size_MHz": 41.0, "highest_NQR_line_MHz": 20.6}, "Ba2": {"Vzz_1e21_V_per_m2": -10.6, "asymmetry": 0.53, "isotope": "137Ba", "quadrupole_coupling_size_MHz": 60.6, "highest_NQR_line_MHz": 31.7}, "Ru1": {"Vzz_1e21_V_per_m2": -2.93, "asymmetry": 0.37, "isotope": "101Ru", "quadrupole_coupling_size_MHz": 32.5, "highest_NQR_line_MHz": 9.51}, "Ru2": {"Vzz_1e21_V_per_m2": -2.18, "asymmetry": 0.05, "isotope": "101Ru", "quadrupole_coupling_size_MHz": 24.3, "highest_NQR_line_MHz": 7.27}, "Ga1": {"Vzz_1e21_V_per_m2": -18.2, "asymmetry": 0.13, "Vzz_axis": "towards a neighbouring Ru", "isotope": "69Ga", "quadrupole_coupling_size_MHz": 75.3, "highest_NQR_line_MHz": 37.7}, "Ga2": {"Vzz_1e21_V_per_m2": 12.6, "asymmetry": 0.33, "Vzz_axis": "along b", "isotope": "69Ga", "quadrupole_coupling_size_MHz": 52.3, "highest_NQR_line_MHz": 26.6}, "Ga3": {"Vzz_1e21_V_per_m2": -20.3, "asymmetry": 0.16, "Vzz_axis": "towards a neighbouring Ru", "isotope": "69Ga", "quadrupole_coupling_size_MHz": 83.8, "highest_NQR_line_MHz": 42.1}, "Ga4": {"Vzz_1e21_V_per_m2": 11.6, "asymmetry": 0.46, "Vzz_axis": "along a", "isotope": "69Ga", "quadrupole_coupling_size_MHz": 47.9, "highest_NQR_line_MHz": 24.8}}}, "structure": {"cell": {"a": 11.621, "b": 6.473, "c": 6.998, "beta": 121.57}, "sites": [["Ba", "2a", 0, 0, 0], ["Ba", "2a", 0.2579, 0, 0.6304], ["Ru", "2a", 0.4431, 0, 0.2875], ["Ru", "2a", 0.6164, 0, 0.8028], ["Ga", "2a", 0.5659, 0, 0.0979], ["Ga", "2a", 0.7003, 0, 0.5368], ["Ga", "4b", 0.2753, 0.259, 0.0807], ["Ga", "4b", 0.4713, 0.298, 0.5388]], "relaxed_in": "r²SCAN", "starting_structure": "a calculated one from the Alexandria database"}, "ground_state": {"method": "r²SCAN", "program": "dft", "energy_above_hull_meV_per_atom": 67, "magnetic_order": "none"}, "notes_on_the_results": {"notes": ["By Löwdin's projections, Ga1's p orbital along the axis of Vzz holds 0.82 electrons, and the two across it 0.59 each on average; Ga2's p orbital along the axis of Vzz holds 0.53 electrons, and the two across it 0.74 each on average; Ga3's p orbital along the axis of Vzz holds 0.82 electrons, and the two across it 0.54 each on average. These counts move charge from anions to cations, so they compare only between sites with like neighbours, and to about 0.03 electron. In our tests such counts followed large changes of a gradient, but not always those of about 10%.", "At Ba1, Ba2, Ru1 and Ru2, a coarser mesh of k-points may change the gradient by up to a quarter, or by 0.04 × 10²¹ V/m² where it is small.", "The remaining notes are on the crystal's structure and ground state.", "The crystal lies 67 meV per atom above another structure of this formula, one from Alexandria in space group Pm-3m."]}, "run_times": {"this_property": ["r²SCAN single point with electric field gradients, 2 runs (10 atoms): 47 s (864 k-points) and 2.4 min (1,944 k-points) on 16 vCPUs (Intel Xeon).", "r²SCAN single point (10 atoms, 384 k-points): 36 s on 16 vCPUs (Intel Xeon).", "Together these used 61 vCPU-minutes."]}}